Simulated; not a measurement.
{"formula": "LiPd6Be5", "space_group": "Immm", "property": "optical response and colour of a metal", "method": {"name": "r²SCAN", "program": "dft", "known_error": "In our tests on 21 metals, its reflectance near 633 nm missed the measured one by 4 percentage points in the median, but by 19 to 28 in copper, TiN and AuAl₂, and in an earlier test by 38 in VN."}, "notes": ["The spectrum is that of independent particles, without local fields or spin–orbit coupling. The free electrons' damping isn't calculated, but taken as 0.1 eV. The transitions between bands are smeared by 0.1 eV, and their lifetimes, which would smooth peaks and dips, are left out.", "A reflectance is a flat surface's at normal incidence, and the colour is that of its mirror reflection in daylight. They and ε are means over polarisations. The film is free-standing and has that mean ε, and the sunlight is AM1.5G. The sphere is far smaller than the wavelength, and a value for a range is a mean over photon energy.", "The lowest plasmon is taken as the first energy at which ε₁ rises through zero with an ε₂ under 2, or under 5 if that zero is sharp. The strongest peak of energy loss can lie far higher. Over 8 eV ε₁ often grazes zero, so the plasmon can be many eV wide, and another zero could have counted. Its energy hasn't been tested against measurement."], "structure": {"cell": {"a": 3.996, "b": 5.641, "c": 11.975}, "sites": [["Li", "2a", 0, 0, 0], ["Pd", "4h", 0, 0.2438, 0.5], ["Pd", "8l", 0, 0.2531, 0.1692], ["Be", "2d", 0.5, 0, 0.5], ["Be", "4i", 0, 0, 0.3332], ["Be", "4j", 0.5, 0, 0.1645]], "relaxed_in": "r²SCAN", "starting_structure": "a calculated one from the Alexandria database"}, "values": {"unscreened_plasma_energy_of_free_electrons_eV": 5.98, "least_unscreened_plasma_energy_over_polarisations_eV": 5.71, "polarisation_of_plasmon_and_onset": "none, as they are those of the mean ε", "lowest_plasmon_eV": 15.96, "interband_onset_eV": null, "reflectance_percent": {"450 nm": 52, "550 nm": 55, "633 nm": 59, "650 nm": 59}, "permittivity_at_633_nm": {"ε1": -6.1, "ε2": 15}, "interband_ε2": {"0.5 eV": 47, "0.75 eV": 33, "1 eV": 25, "1.25 eV": 19, "1.5 eV": 17, "2 eV": 15, "3 eV": 11, "5 eV": 4.9}, "plasmonic_quality_−ε1/ε2_at_633_nm": 0.39, "colour_CIELAB": {"L*": 79, "a*": 1, "b*": 3, "C*": 3}, "sunlight_absorbed_by_an_opaque_piece_percent": 35, "daylight_through_a_10_nm_film_percent": 30, "width_of_hyperbolic_range_eV": 0.0, "absorption_of_a_small_sphere_in_water_um2_per_um3": {"400 to 700 nm": 20, "700 to 1350 nm": 5.7}, "mean_interband_ε2_from_800_to_2500_nm": 26}, "ground_state": {"method": "r²SCAN", "program": "dft", "energy_above_hull_meV_per_atom": 0, "magnetic_order": "none"}, "notes_on_the_results": {"notes": ["The free electrons' plasma energy is 5.98 eV (6.3 along a, 5.7 along b and 5.9 along c). The mean ε₁ first rises through zero at 5.42 eV, but with an ε₂ of 4.5 that is too damped to count as a plasmon. With such a loss a zero counts only if its width is under a fifth of its energy, and this one's width is more than that energy. The lowest zero that is sharp, or has little loss, is the plasmon at 15.96 eV.", "Up to 8 eV, the mean ε₂ of the transitions between bands has a local peak of 5.0 at 6.4 eV. It is already over 1 at 0.3 eV, the lowest energy that is looked at, so no onset is given. A clear window, in which it stays under 1 just above the plasmon, is looked for only where the plasmon lies under 5 eV.", "The absorption of a small sphere of it in water has no strong, clear peak between 0.5 and 5 eV, but rises to 80 μm² per μm³ by 5 eV. The sphere's plasmon needs ε₁ near −3.5 and a small ε₂."]}, "run_times": {"this_property": ["r²SCAN single point with independent-particle optics (12 atoms, 480 k-points, 240-point k-mesh for the optics, 137 bands, k·p interpolation between the k-points): 61 s on 4 vCPUs (AMD EPYC)."]}}